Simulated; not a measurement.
{"formula": "SiC", "space_group": "F-43m", "property": "the electronic and static permittivities, Born charges and optical vibrations at Γ", "method": {"name": "the dielectric response, starting from the crystal as relaxed in r²SCANh", "program": "our DFT code", "run_in": "r²SCANh", "as_run": ["Our DFT code calculated the response to a field and the vibrations at Γ by perturbation theory in r²SCANh, for the relaxed crystal."], "by_quantity": ["birefringence: r²SCANh, of the electrons alone, at long wavelengths; in size", "refractive index: r²SCANh, of the electrons alone, at long wavelengths"], "in_general": "Perturbation theory gives the electronic permittivity and, except in most magnets, the Born charges. Where it can't take the ground state's functional, another stands in. Harmonic vibrations give the ions' part. Against measurements, r²SCAN's electronic permittivity was typically 5% off (HSE06's 2%), at worst 31% high or 66% low, and the top frequency 3%. Across 120 crystals, r²SCAN's static permittivity was typically 4% off below 20, and 21% above. Our DFT code gives the electrons' response and force constants. A repeat uses VASP. Our own scripts take slopes where runs give only forces or Berry phases, impose symmetry and sum rules, find the modes, and apply Gonze and Lee's formulas."}, "notes": ["Our DFT code calculated the response to a field and the vibrations at Γ by perturbation theory in r²SCANh, for the relaxed crystal."], "structure": {"cell": {"a": 4.348}, "sites": [["Si", "4a", 0, 0, 0], ["C", "4c", 0.25, 0.25, 0.25]], "relaxed_in": "r²SCANh", "starting_structure": "a measured one from the Crystallography Open Database"}, "values": {"electronic_permittivity": 6.28, "static_permittivity": 9.5, "refractive_index": 2.506, "birefringence": 0, "lowest_optical_vibration_at_Γ_in_cm⁻¹": 808, "highest_vibration_at_Γ_without_the_longitudinal_shift_in_cm⁻¹": 808, "highest_vibration_at_Γ_with_the_longitudinal_shift_in_cm⁻¹": 995}, "notes_on_the_results": {"notes": ["Electronic permittivity ε∞, with the ions held: 6.28. Well below the gap and above the vibrations, the mean gives a refractive index of 2.506.", "Born charges in e, as means over directions: Si +2.73, C −2.73.", "Static permittivity, with the ions free and the cell held: 9.52. The ions' part comes from the vibration at 808 cm⁻¹, whose kinetic energy is 70% C and 30% Si.", "Optical vibrations at Γ, without the longitudinal shift, in cm⁻¹: 808* (×3). Those marked * are infrared-active. With the field that a long polar wave brings, the highest frequency in any direction is 995 cm⁻¹."]}, "run_times": {"this_calculation": ["Our DFT code, r²SCANh DFPT Γ-point phonons with their ground state (2 atoms, 432 k-points): 10 s on 16 vCPUs (Intel Xeon).", "Our DFT code, r²SCANh single point (2 atoms, 5×5×5 k-mesh): 1 s on 16 vCPUs (Intel Xeon).", "Our DFT code, r²SCANh DFPT permittivity and Born charges with their ground state, 2 runs (2 atoms): 3 s (5×5×5 k-mesh) and 5 s (432 k-points) on 16 vCPUs (Intel Xeon).", "Together these used 5.1 vCPU-minutes."]}}